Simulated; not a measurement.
{"series": "Conductors on both sides of about 7.5 H atoms per nm²", "what_changes": "the conductor", "about": "These values are gathered from the members' own records, and the series may have further members that aren't given here. A pair of members is compared in the methods that have both. The methods disagree on it if two put it in opposite orders, each by more than any stated margin, and it's otherwise too close to tell if one is within that margin. Signs are counted likewise. A percentage is null where the mean size is within the margin. Agreement between methods doesn't show that they're right.", "quantities": [{"quantity": "the specific resistance at 300 K, in fΩ m²", "methods_and_checks": [{"for": ["Cu(111)", "Al-terminated CuAl2(110)", "Al3Sc(111)", "C54 TiSi2(001)", "Ir(111)", "Mo(110)", "MoSi2(110)", "NiAl(110)", "NiSi(010)", "Rh(111)", "Ru(0001)", "RuAl(110)", "Si-terminated CoSi2(111)", "W(110)"], "about": "Landauer transmission at zero bias between perfect leads, by plane-wave DFT, with every method on one structure. The value is 1/G − (1/G₁ + 1/G₂)/2, where G₁ and G₂ are the ballistic conductances of the two leads alone. A join with foreign atoms is in the lowest form that was found with the conductors' faces free to rearrange, and not as a process would leave it. Leads of one conductor are aligned or twinned, so their clean join has no ordinary grain boundary and little or no resistance, whereas two conductors' has its own. Its values can differ twofold between nearly tied forms, or between repeats. This method missed its lab check. On sharp joins of 27 pairs of elemental metals, the main method differed from the resistances measured in cold, mostly sputtered multilayers by a factor of 1.8 on average, with 16 too high, and several off by over threefold. A magnet counted by a quarter of the sum of its two spins' resistances. Without the 4 pairs that mix most in those samples the mean factor was 1.6. Where two pairs' measurements differ by over 75%, it ordered them rightly 83% of the time. Through a layer of h-BN it was many orders of magnitude under the one measurement, whose transferred sheet may not have been in clean contact. We found no usable measurement for a conducting liner, a residue or a compound's join."}, {"for": ["Co(0001)"], "about": "Landauer transmission at zero bias between perfect leads, by plane-wave DFT, with every method on one structure. The value is 1/G − (1/G₁ + 1/G₂)/2, where G₁ and G₂ are the ballistic conductances of the two leads alone. In a magnet each spin's resistance is found alone, and the two are combined in parallel. A join with foreign atoms is in the lowest form that was found with the conductors' faces free to rearrange, and not as a process would leave it. Leads of one conductor are aligned or twinned, so their clean join has no ordinary grain boundary and little or no resistance, whereas two conductors' has its own. Its values can differ twofold between nearly tied forms, or between repeats. This method missed its lab check. On sharp joins of 27 pairs of elemental metals, the main method differed from the resistances measured in cold, mostly sputtered multilayers by a factor of 1.8 on average, with 16 too high, and several off by over threefold. A magnet counted by a quarter of the sum of its two spins' resistances. Without the 4 pairs that mix most in those samples the mean factor was 1.6. Where two pairs' measurements differ by over 75%, it ordered them rightly 83% of the time. Through a layer of h-BN it was many orders of magnitude under the one measurement, whose transferred sheet may not have been in clean contact. We found no usable measurement for a conducting liner, a residue or a compound's join."}], "members": [{"member": "Cu(111)", "note": "It has 7.5 per nm². From the bottom up, the repeat's layers of atoms around the H are 12 Cu / 12 Cu / 5 H / 12 Cu / 12 Cu, with 2.1, 1.1, 1.1 and 2.1 Å between their mean heights. The plane there that the fewest bonds between the leads' atoms cross has 93% as many as in the lower crystal, counting a bond as fading from 2.6 to 2.91 Å. Other forms, in r²SCAN: 0.165 (0.00 J/m² higher) and 0.17 (0.00 J/m² higher).", "r²SCAN": 0.146, "PBEsol": 0.135, "LAK": 0.157}, {"member": "Al-terminated CuAl2(110)", "note": "It has 8.2 per nm². From the bottom up, the repeat's layers of atoms around the H are 3 Al / 6 Cu + 3 Al (over 0.8 Å) / 6 Al + 5 H / 6 Cu + 3 Al (over 0.8 Å) / 3 Al, with 1.0, 2.0, 2.0 and 1.0 Å between their mean heights. The plane there that the fewest bonds between the leads' atoms cross has 87% as many as in the lower crystal, counting a bond as fading from 2.63 to 2.94 Å. Other forms, in r²SCAN: 0.676 (0.00 J/m² higher).", "r²SCAN": 0.69, "PBEsol": 0.611, "LAK": 0.721}, {"member": "Al3Sc(111)", "note": "It has 8.1 per nm². From the bottom up, the repeat's layers of atoms around the H are 9 Al + 3 Sc / 9 Al + 3 Sc / 1 H / 1 H / 9 Al + 3 H + 3 Sc (over 0.8 Å) / 2 H / 9 Al + 3 Sc / 9 Al + 3 Sc, with 2.4, 1.2, 0.5, 0.8, 1.6, 0.7 and 2.4 Å between their mean heights. The plane there that the fewest bonds between the leads' atoms cross has 83% as many as in the lower crystal, counting a bond as fading from 2.98 to 3.32 Å. Other forms, in r²SCAN: 0.963 (0.01 J/m² higher) and 0.965 (0.03 J/m² higher).", "r²SCAN": 0.816, "PBEsol": 0.759, "LAK": 0.838}, {"member": "C54 TiSi2(001)", "note": "It has 6.8 per nm². From the bottom up, the repeat's layers of atoms around the H are 6 Si + 3 Ti / 6 Si + 3 Ti / 2 H / 6 Si + 3 Ti / 6 Si + 3 Ti / 2 H / 6 Si + 3 Ti / 6 Si + 3 Ti, with 2.1, 1.1, 1.0, 2.2, 1.0, 1.1 and 2.1 Å between their mean heights. The plane there that the fewest bonds between the leads' atoms cross has 98% as many as in the lower crystal, counting a bond as fading from 2.62 to 2.93 Å. Other forms, in r²SCAN: 1.18 (0.01 J/m² higher) and 1.18 (0.02 J/m² higher).", "r²SCAN": 1.18, "PBEsol": 1.17, "LAK": 1.17}, {"member": "Co(0001)"}, {"member": "Ir(111)", "note": "It has 6.9 per nm². From the bottom up, the repeat's layers of atoms around the H are 9 Ir / 9 Ir / 8 Ir + 3 H / 1 H / 9 Ir / 9 Ir, with 2.2, 2.1, 1.5, 0.8 and 2.2 Å between their mean heights. The plane there that the fewest bonds between the leads' atoms cross has 89% as many as in the lower crystal, counting a bond as fading from 2.8 to 3.13 Å. Other forms, in r²SCAN: 0.141 (0.07 J/m² higher) and 0.145 (0.07 J/m² higher).", "r²SCAN": 0.134, "PBEsol": 0.134, "LAK": 0.137, "PBEsol+SOC": 0.153}, {"member": "Mo(110)", "note": "It has 7.1 per nm². The given form has 1 fewer of the conductor's atoms than two perfect faces. That takes diffusion, so a real interface needn't reach it. From the bottom up, the repeat's layers of atoms around the H are 8 Mo / 8 Mo / 7 Mo + 2 H / 2 H / 8 Mo / 8 Mo, with 2.2, 2.2, 0.7, 1.6 and 2.2 Å between their mean heights. The plane there that the fewest bonds between the leads' atoms cross has 88% as many as in the lower crystal, counting a bond as fading from 2.81 to 3.14 Å. Other forms, in r²SCAN: 0.225 (0.14 J/m² higher) and 0.236 (0.14 J/m² higher).", "r²SCAN": 0.305, "PBEsol": 0.279, "LAK": 0.335}, {"member": "MoSi2(110)", "note": "It has 7.1 per nm². From the bottom up, the repeat's layers of atoms around the H are 8 Si + 4 Mo / 8 Si + 4 Mo / 6 Si + 3 H + 3 Mo (over 1.1 Å) / 2 H / 8 Si + 4 Mo / 8 Si + 4 Mo, with 2.3, 2.1, 1.1, 1.3 and 2.3 Å between their mean heights. The plane there that the fewest bonds between the leads' atoms cross has 75% as many as in the lower crystal, counting a bond as fading from 2.68 to 3.0 Å. In r²SCAN, PBEsol and LAK: a crystal has few channels. Other forms, in r²SCAN: 14.2 (0.02 J/m² higher) and 13.3 (0.04 J/m² higher).", "r²SCAN": 13.7, "PBEsol": 12.9, "LAK": 14.8}, {"member": "NiAl(110)", "note": "It has 6.9 per nm². From the bottom up, the repeat's layers of atoms around the H are 5 Al + 5 Ni / 5 Al + 5 Ni / 1 H / 4 Al + 4 Ni + 2 H / 1 H / 5 Al + 5 Ni / 5 Al + 5 Ni, with 2.0, 1.2, 0.8, 0.8, 1.2 and 2.0 Å between their mean heights. The plane there that the fewest bonds between the leads' atoms cross has 86% as many as in the lower crystal, counting a bond as fading from 2.55 to 2.85 Å. Other forms, in r²SCAN: 0.433 (0.01 J/m² higher) and 0.4 (0.02 J/m² higher).", "r²SCAN": 0.404, "PBEsol": 0.38, "LAK": 0.423}, {"member": "NiSi(010)", "note": "It has 7.0 per nm². From the bottom up, the repeat's layers of atoms around the H are 4 Ni + 4 Si / 4 Ni + 4 Si / 4 Si + 3 Ni + 1 H / 4 Ni + 3 H + 3 Si / 4 Ni + 4 Si / 4 Ni + 4 Si, with 1.7, 1.6, 1.7, 1.7 and 1.7 Å between their mean heights. The plane there that the fewest bonds between the leads' atoms cross has 80% as many as in the lower crystal, counting a bond as fading from 2.33 to 2.6 Å. Other forms, in r²SCAN: 0.594 (0.01 J/m² higher) and 0.415 (0.02 J/m² higher).", "r²SCAN": 0.408, "PBEsol": 0.383, "LAK": 0.429}, {"member": "Rh(111)", "note": "It has 7.1 per nm². From the bottom up, the repeat's layers of atoms around the H are 9 Rh / 9 Rh / 4 H / 9 Rh / 9 Rh, with 2.2, 1.1, 1.2 and 2.2 Å between their mean heights. The plane there that the fewest bonds between the leads' atoms cross has 96% as many as in the lower crystal, counting a bond as fading from 2.77 to 3.09 Å. Other forms, in r²SCAN: 0.0468 (0.00 J/m² higher) and 0.0453 (0.01 J/m² higher).", "r²SCAN": 0.0522, "PBEsol": 0.0502, "LAK": 0.0502}, {"member": "Ru(0001)", "note": "It has 7.0 per nm². From the bottom up, the repeat's layers of atoms around the H are 9 Ru / 9 Ru / 1 H / 9 Ru / 9 Ru / 3 H / 9 Ru / 9 Ru, with 2.1, 1.1, 1.1, 2.1, 1.1, 1.1 and 2.1 Å between their mean heights. The plane there that the fewest bonds between the leads' atoms cross has 98% as many as in the lower crystal, counting a bond as fading from 2.72 to 3.04 Å. Other forms, in r²SCAN: 0.0677 (0.00 J/m² higher) and 0.0692 (0.00 J/m² higher).", "r²SCAN": 0.0736, "PBEsol": 0.0732, "LAK": 0.0755}, {"member": "RuAl(110)", "note": "It has 7.9 per nm². From the bottom up, the repeat's layers of atoms around the H are 5 Al + 5 Ru / 5 Al + 5 Ru / 4 H / 5 Al + 5 Ru / 5 Al + 5 Ru + 1 H / 5 Al + 5 Ru, with 2.1, 1.1, 1.1, 2.1 and 2.2 Å between their mean heights. The plane there that the fewest bonds between the leads' atoms cross has 84% as many as in the lower crystal, counting a bond as fading from 2.66 to 2.97 Å. Other forms, in r²SCAN: 0.292 (0.00 J/m² higher) and 0.295 (0.00 J/m² higher).", "r²SCAN": 0.258, "PBEsol": 0.236, "LAK": 0.28}, {"member": "Si-terminated CoSi2(111)", "note": "It has 8.2 per nm². From the bottom up, the repeat's layers of atoms around the H are 5 Si / 5 Co / 5 Si / 5 Si / 4 Co + 3 H + 3 Si / 2 H / 5 Co + 5 Si (over 0.7 Å) / 5 Si / 5 Si, with 0.8, 0.7, 1.5, 1.1, 0.9, 1.3, 1.1 and 1.5 Å between their mean heights. The plane there that the fewest bonds between the leads' atoms cross has 100% as many as in the lower crystal, counting a bond as fading from 2.37 to 2.65 Å. Other forms, in r²SCAN: 0.538 (0.01 J/m² higher) and 0.517 (0.01 J/m² higher).", "r²SCAN": 2.52, "PBEsol": 2.33, "LAK": 2.69}, {"member": "W(110)", "note": "It has 7.0 per nm². From the bottom up, the repeat's layers of atoms around the H are 8 W / 8 W / 7 W + 2 H / 2 H / 8 W / 8 W, with 2.2, 2.2, 0.7, 1.6 and 2.2 Å between their mean heights. The plane there that the fewest bonds between the leads' atoms cross has 88% as many as in the lower crystal, counting a bond as fading from 2.83 to 3.16 Å. Other forms, in r²SCAN: 0.475 (0.01 J/m² higher) and 0.485 (0.01 J/m² higher).", "r²SCAN": 0.491, "PBEsol": 0.412, "LAK": 0.587, "PBEsol+SOC": 0.55}]}, {"quantity": "the least work of separation that was found, with the foreign atoms free to take either face, in J/m²", "methods_and_checks": ["Plane-wave DFT, at 0 K, with the other methods as single points. A join with foreign atoms is in the lowest form that was found with the conductors' faces free to rearrange, and not as a process would leave it. Leads of one conductor are aligned or twinned, so their clean join has no ordinary grain boundary and little or no resistance, whereas two conductors' has its own. Its values can differ twofold between nearly tied forms, or between repeats. The work of separation is the least that was found for a cut at the join, with the foreign atoms free to take any place on either face, so a fast crack may need more. The leads' atoms only relax after each such move, though that can rebuild a face. None comes from or goes to the bulk on parting, so the faces keep any vacancies of the join. Works of adhesion missed our lab check, on 12 similar pairs, nearly all with Cu. Clean cells at 0 K differed from the measurements, most of which were made hot, by 99% of their size on average (10 too high)."], "members": [{"member": "Cu(111)", "note": "It has 7.5 per nm². From the bottom up, the repeat's layers of atoms around the H are 12 Cu / 12 Cu / 5 H / 12 Cu / 12 Cu, with 2.1, 1.1, 1.1 and 2.1 Å between their mean heights. The plane there that the fewest bonds between the leads' atoms cross has 93% as many as in the lower crystal, counting a bond as fading from 2.6 to 2.91 Å.", "r²SCAN": 2.2, "PBEsol": 2.46, "RPBE": 1.49}, {"member": "Al-terminated CuAl2(110)", "note": "It has 8.2 per nm². From the bottom up, the repeat's layers of atoms around the H are 3 Al / 6 Cu + 3 Al (over 0.8 Å) / 6 Al + 5 H / 6 Cu + 3 Al (over 0.8 Å) / 3 Al, with 1.0, 2.0, 2.0 and 1.0 Å between their mean heights. The plane there that the fewest bonds between the leads' atoms cross has 87% as many as in the lower crystal, counting a bond as fading from 2.63 to 2.94 Å.", "r²SCAN": 1.61, "PBEsol": 1.87, "RPBE": 1.28}, {"member": "Al3Sc(111)", "note": "It has 8.1 per nm². From the bottom up, the repeat's layers of atoms around the H are 9 Al + 3 Sc / 9 Al + 3 Sc / 1 H / 1 H / 9 Al + 3 H + 3 Sc (over 0.8 Å) / 2 H / 9 Al + 3 Sc / 9 Al + 3 Sc, with 2.4, 1.2, 0.5, 0.8, 1.6, 0.7 and 2.4 Å between their mean heights. The plane there that the fewest bonds between the leads' atoms cross has 83% as many as in the lower crystal, counting a bond as fading from 2.98 to 3.32 Å.", "r²SCAN": 1.48, "PBEsol": 1.66, "RPBE": 1.14}, {"member": "C54 TiSi2(001)", "note": "It has 6.8 per nm². From the bottom up, the repeat's layers of atoms around the H are 6 Si + 3 Ti / 6 Si + 3 Ti / 2 H / 6 Si + 3 Ti / 6 Si + 3 Ti / 2 H / 6 Si + 3 Ti / 6 Si + 3 Ti, with 2.1, 1.1, 1.0, 2.2, 1.0, 1.1 and 2.1 Å between their mean heights. The plane there that the fewest bonds between the leads' atoms cross has 98% as many as in the lower crystal, counting a bond as fading from 2.62 to 2.93 Å.", "r²SCAN": 3.3, "PBEsol": 3.68, "RPBE": 2.81}, {"member": "Co(0001)"}, {"member": "Ir(111)", "note": "It has 6.9 per nm². From the bottom up, the repeat's layers of atoms around the H are 9 Ir / 9 Ir / 8 Ir + 3 H / 1 H / 9 Ir / 9 Ir, with 2.2, 2.1, 1.5, 0.8 and 2.2 Å between their mean heights. The plane there that the fewest bonds between the leads' atoms cross has 89% as many as in the lower crystal, counting a bond as fading from 2.8 to 3.13 Å.", "r²SCAN": 4.11, "PBEsol": 4.42, "RPBE": 3.29}, {"member": "Mo(110)", "note": "It has 7.1 per nm². The given form has 1 fewer of the conductor's atoms than two perfect faces. That takes diffusion, so a real interface needn't reach it. From the bottom up, the repeat's layers of atoms around the H are 8 Mo / 8 Mo / 7 Mo + 2 H / 2 H / 8 Mo / 8 Mo, with 2.2, 2.2, 0.7, 1.6 and 2.2 Å between their mean heights. The plane there that the fewest bonds between the leads' atoms cross has 88% as many as in the lower crystal, counting a bond as fading from 2.81 to 3.14 Å.", "r²SCAN": 5.04, "PBEsol": 5.33, "RPBE": 4.33}, {"member": "MoSi2(110)", "note": "It has 7.1 per nm². From the bottom up, the repeat's layers of atoms around the H are 8 Si + 4 Mo / 8 Si + 4 Mo / 6 Si + 3 H + 3 Mo (over 1.1 Å) / 2 H / 8 Si + 4 Mo / 8 Si + 4 Mo, with 2.3, 2.1, 1.1, 1.3 and 2.3 Å between their mean heights. The plane there that the fewest bonds between the leads' atoms cross has 75% as many as in the lower crystal, counting a bond as fading from 2.68 to 3.0 Å.", "r²SCAN": 3.32, "PBEsol": 3.72, "RPBE": 2.86}, {"member": "NiAl(110)", "note": "It has 6.9 per nm². From the bottom up, the repeat's layers of atoms around the H are 5 Al + 5 Ni / 5 Al + 5 Ni / 1 H / 4 Al + 4 Ni + 2 H / 1 H / 5 Al + 5 Ni / 5 Al + 5 Ni, with 2.0, 1.2, 0.8, 0.8, 1.2 and 2.0 Å between their mean heights. The plane there that the fewest bonds between the leads' atoms cross has 86% as many as in the lower crystal, counting a bond as fading from 2.55 to 2.85 Å.", "r²SCAN": 2.81, "PBEsol": 3.0, "RPBE": 2.23}, {"member": "NiSi(010)", "note": "It has 7.0 per nm². From the bottom up, the repeat's layers of atoms around the H are 4 Ni + 4 Si / 4 Ni + 4 Si / 4 Si + 3 Ni + 1 H / 4 Ni + 3 H + 3 Si / 4 Ni + 4 Si / 4 Ni + 4 Si, with 1.7, 1.6, 1.7, 1.7 and 1.7 Å between their mean heights. The plane there that the fewest bonds between the leads' atoms cross has 80% as many as in the lower crystal, counting a bond as fading from 2.33 to 2.6 Å. On parting, 1 Si of the leads moved by over 1 Å (up to 3.4), and the work includes whatever that rebuilding gains.", "r²SCAN": 2.75, "PBEsol": 3.21, "RPBE": 2.06}, {"member": "Rh(111)", "note": "It has 7.1 per nm². From the bottom up, the repeat's layers of atoms around the H are 9 Rh / 9 Rh / 4 H / 9 Rh / 9 Rh, with 2.2, 1.1, 1.2 and 2.2 Å between their mean heights. The plane there that the fewest bonds between the leads' atoms cross has 96% as many as in the lower crystal, counting a bond as fading from 2.77 to 3.09 Å.", "r²SCAN": 3.52, "PBEsol": 3.98, "RPBE": 2.82}, {"member": "Ru(0001)", "note": "It has 7.0 per nm². From the bottom up, the repeat's layers of atoms around the H are 9 Ru / 9 Ru / 1 H / 9 Ru / 9 Ru / 3 H / 9 Ru / 9 Ru, with 2.1, 1.1, 1.1, 2.1, 1.1, 1.1 and 2.1 Å between their mean heights. The plane there that the fewest bonds between the leads' atoms cross has 98% as many as in the lower crystal, counting a bond as fading from 2.72 to 3.04 Å.", "r²SCAN": 4.59, "PBEsol": 5.02, "RPBE": 3.83}, {"member": "RuAl(110)", "note": "It has 7.9 per nm². From the bottom up, the repeat's layers of atoms around the H are 5 Al + 5 Ru / 5 Al + 5 Ru / 4 H / 5 Al + 5 Ru / 5 Al + 5 Ru + 1 H / 5 Al + 5 Ru, with 2.1, 1.1, 1.1, 2.1 and 2.2 Å between their mean heights. The plane there that the fewest bonds between the leads' atoms cross has 84% as many as in the lower crystal, counting a bond as fading from 2.66 to 2.97 Å.", "r²SCAN": 3.48, "PBEsol": 3.69, "RPBE": 2.85}, {"member": "Si-terminated CoSi2(111)", "note": "It has 8.2 per nm². From the bottom up, the repeat's layers of atoms around the H are 5 Si / 5 Co / 5 Si / 5 Si / 4 Co + 3 H + 3 Si / 2 H / 5 Co + 5 Si (over 0.7 Å) / 5 Si / 5 Si, with 0.8, 0.7, 1.5, 1.1, 0.9, 1.3, 1.1 and 1.5 Å between their mean heights. The plane there that the fewest bonds between the leads' atoms cross has 100% as many as in the lower crystal, counting a bond as fading from 2.37 to 2.65 Å.", "r²SCAN": 2.38, "PBEsol": 2.58, "RPBE": 1.75}, {"member": "W(110)", "note": "It has 7.0 per nm². From the bottom up, the repeat's layers of atoms around the H are 8 W / 8 W / 7 W + 2 H / 2 H / 8 W / 8 W, with 2.2, 2.2, 0.7, 1.6 and 2.2 Å between their mean heights. The plane there that the fewest bonds between the leads' atoms cross has 88% as many as in the lower crystal, counting a bond as fading from 2.83 to 3.16 Å.", "r²SCAN": 5.79, "PBEsol": 6.0, "RPBE": 5.01}]}]}